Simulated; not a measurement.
{"formula": "ZnBeSi2N4", "space_group": "I-4", "property": "elastic stiffness", "method": {"name": "r²SCAN, from the stresses under strains of about 1% with the atoms relaxed, at 0 K", "program": "dft", "known_error": "In our tests of r²SCAN on semiconductors and insulators without moments, the bulk modulus was typically 6% from the measured one (167 crystals), and the shear modulus 4%, mostly too high (57)."}, "notes": ["The constants are the independent ones, in Voigt's notation, with x along a and y in the plane of a and b.", "The first three moduli are a polycrystal's, as Hill's means of Reuss's and Voigt's bounds, and they give the sound speeds and the Debye temperature. The hydrostatic bulk modulus is a single crystal's, in the limit of zero pressure. The minimum conductivity is Cahill's estimate of what vibrations alone would carry in the same solid fully disordered, at high temperature, and isn't the crystal's.", "An elastically stable crystal can still have unstable vibrations.", "The remaining notes are on the crystal's structure and ground state.", "The gap in r²SCAN is typically 20 to 30% too narrow, by our tests."], "values": {"bulk_modulus_GPa": 224, "shear_modulus_GPa": 151, "young_modulus_GPa": 370, "poisson_ratio": 0.23, "elastically_stable": true, "elastic_constants_GPa": {"C11": 350, "C12": 145, "C13": 167, "C33": 364, "C44": 209, "C66": 190, "C16": -1.2}, "density_g_per_cm3": 4.18, "hydrostatic_bulk_modulus_GPa": 224, "bulk_modulus_bounds_GPa": [224, 225], "shear_modulus_bounds_GPa": [141, 161], "universal_anisotropy_index": 0.69, "bulk_over_shear_modulus": 1.49, "young_moduli_along_x_y_z_GPa": [257, 257, 251], "linear_compressibilities_along_x_y_z_per_TPa": [1.58, 1.58, 1.29], "longitudinal_sound_speed_km_per_s": 10.1, "transverse_sound_speed_km_per_s": 6.01, "mean_sound_speed_km_per_s": 6.66, "debye_temperature_K": 943, "minimum_lattice_thermal_conductivity_W_per_m_K": 2.8}, "structure": {"cell": {"a": 4.24, "c": 8.256}, "sites": [["Zn", "2a", 0, 0, 0], ["Be", "2c", 0, 0.5, 0.25], ["Si", "2b", 0, 0, 0.5], ["Si", "2d", 0, 0.5, 0.75], ["N", "8g", 0.219, 0.2311, 0.6336]], "relaxed_in": "r²SCAN", "starting_structure": "a calculated one from the Open Quantum Materials Database"}, "ground_state": {"method": "r²SCAN", "program": "dft", "energy_above_hull_meV_per_atom": 51, "magnetic_order": "none"}, "run_times": {"this_property": ["r²SCAN relaxation in a fixed cell for the elastic constants, 3 runs (8 atoms, 245 k-points): from 11 s (1 step) to 16 s (5 steps) on 4 vCPUs, summing to 40 s.", "r²SCAN relaxation in a fixed cell for the elastic constants, 2 runs (8 atoms, 245 k-points, 5 steps): 7 to 15 s each on 16 vCPUs.", "Together these used 8.5 vCPU-minutes."]}}